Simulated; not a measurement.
{"formula": "Ca3LaRhO6", "space_group": "R-3c", "property": "band gap under pressure", "method": {"name": "r²SCAN, from cells of slightly less and more volume with the shape and atoms relaxed, at 0 K", "program": "dft", "known_error": "In our tests of r²SCAN on nine mostly stiff crystals without moments, the gap's dE/d ln V was on average 1.0 eV from the measured one and its dE/dP 7 meV per GPa, though a soft crystal's error per GPa can be many times that."}, "notes": ["The remaining notes are on the crystal's structure and ground state.", "In our tests on compounds of Rh, Ir, Pd, Pt or Au with oxygen or a halogen, the gap in r²SCAN was typically 30 to 50% narrower than HSE06's, which may itself be too wide."], "values": {"gap_slope_with_pressure_meV_per_GPa": 11.1, "gap_slope_with_log_volume_eV": -1.29, "least_direct_gap_slope_with_log_volume_eV": -1.37, "hydrostatic_bulk_modulus_GPa": 117}, "structure": {"cell": {"a": 9.388, "c": 11.453}, "sites": [["Ca", "18e", 0.3717, 0, 0.25], ["La", "6a", 0, 0, 0.25], ["Rh", "6b", 0, 0, 0], ["O", "36f", 0.0356, 0.1974, 0.3973]], "relaxed_in": "r²SCAN", "starting_structure": "a guess, made by putting other elements into a known structure and scaling its cell"}, "ground_state": {"method": "r²SCAN", "program": "dft", "energy_above_hull_meV_per_atom": 104, "band_gap_eV": 2.32, "magnetic_order": "none"}, "notes_on_the_results": {"notes": ["With 2% less and more volume (steps of 0.02 in ln V), and the shape and atoms relaxed, the pressure changes by +2.45 and −2.23 GPa, which is a bulk modulus of 117 GPa. Each 1% of volume changes a by 0.42% and c by 0.16%.", "The r²SCAN gap changes by +25 meV when squeezed and by −26 meV when stretched, so dE/d ln V is −1.29 eV and dE/dP is 11.1 meV per GPa.", "The least direct gap changes by +27 meV when squeezed and by −27 meV when stretched, so its dE/d ln V is −1.37 eV and its dE/dP is 11.7 meV per GPa."]}, "run_times": {"this_property": ["r²SCAN relaxation in a fixed cell, 5 runs (22 atoms, 128 k-points): from 8 s (1 step) to 15 s (4 steps) on 16 vCPUs (AMD EPYC), summing to 56 s.", "r²SCAN single point with band energies, 3 runs (22 atoms, 32 k-points, bands at 24 k-points): 16 s each on 4 vCPUs (AMD EPYC), summing to 48 s.", "Together these used 18 vCPU-minutes."]}}